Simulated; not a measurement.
{"formula": "Pt6ZnSn", "space_group": "P4/mmm", "property": "plasma frequency and Fermi velocity", "method": {"name": "r²SCAN", "program": "The DFT code and BoltzTraP2 26.3.1", "known_error": "In our tests on 28 metals, its plasma frequencies missed the measured ones by 13% in the median and were mostly too high, most of all in the magnets Fe and FeSn, at 1.7 and 2.6 times the measured."}, "notes": ["BoltzTraP2 interpolated the bands from 400 irreducible k-points. The sums over the Fermi surface are at 300 K, without spin–orbit coupling. The plasma frequency is Drude's, unscreened. All electrons are taken to have one mean free path λ, which isn't calculated. Correlations that make electrons heavier are left out."], "values": {"plasma_frequency_eV": 4.21, "rms_fermi_velocity_1e5_m_per_s": 3.76, "resistivity_times_mean_free_path_1e-16_ohm_m2": 11.1, "lowest_plasma_frequency_eV": 4.19, "highest_plasma_frequency_eV": 4.22, "resistivity_times_mean_free_path_along_best_axis_1e-16_ohm_m2": 11.0, "resistivity_times_mean_free_path_along_worst_axis_1e-16_ohm_m2": 11.4}, "structure": {"cell": {"a": 3.961, "c": 7.92}, "sites": [["Pt", "1a", 0, 0, 0], ["Pt", "1b", 0, 0, 0.5], ["Pt", "4i", 0, 0.5, 0.2405], ["Zn", "1c", 0.5, 0.5, 0], ["Sn", "1d", 0.5, 0.5, 0.5]], "relaxed_in": "r²SCAN", "starting_structure": "a calculated one from the Alexandria database"}, "ground_state": {"method": "r²SCAN", "program": "dft", "energy_above_hull_meV_per_atom": 3, "magnetic_order": "none"}, "notes_on_the_results": {"notes": ["The plasma frequency is 4.22 eV in the ab plane and 4.19 along c, with a root mean square of 4.21. On their own k-mesh, these sums have 0.75 states per eV and atom at the Fermi level.", "The resistivity times λ is 11.0 × 10⁻¹⁶ Ω m² in the ab plane and 11.4 along c, with a harmonic mean of 11.1."]}, "run_times": {"this_property": ["r²SCAN single point with band energies, 2 runs (8 atoms, 384 k-points): 16 s (bands at 72 k-points) and 18 s (bands at 165 k-points) on 4 vCPUs (AMD EPYC).", "r²SCAN single point with band energies, 3 runs (8 atoms, 384 k-points): from 8 s (bands at 400 k-points) to 14 s (bands at 320 k-points) on 16 vCPUs (AMD EPYC), summing to 34 s.", "BoltzTraP2, band interpolation and Boltzmann transport, 3 runs (8 atoms, 8 bands): from 4 s (72 irreducible k-points) to 5 s (400 irreducible k-points) on 4 vCPUs (Intel Xeon), summing to 13 s.", "Together these used 12 vCPU-minutes."]}}